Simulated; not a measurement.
{"formula": "C17H12ClN3O5", "space_group": "P-1", "property": "Bader charges", "method": {"name": "r²SCAN+rVV10, with Bader's analysis of the density", "program": "our DFT code", "known_error": "In our tests on over 100 crystals, our DFT code's and VASP's mean charges of an element differed by 0.01 e in the median, and by about 0.3 e at most, in perchlorates, where our DFT code's match a calculation with all the electrons."}, "notes": ["Sites are numbered by element in the order of the structure's list, and are given only where an element's atoms differ by 0.05 e or more.", "A Bader charge is not an oxidation state: in a salt it's usually smaller, and in an alloy it also counts how the atoms share the space.", "Our own script averages the atoms' charges, and gives any maximum of the density on a bond between two like atoms of a non-metal or metalloid to those atoms.", "The remaining notes are on the crystal's structure and ground state.", "In a crystal of molecules, the gap in r²SCAN+rVV10 was typically 35 to 45% narrower than by G₀W₀ in our tests."], "caution": "The crystal's structure or ground state is in some doubt; see the notes after the results.", "structure": {"cell": {"a": 8.184, "b": 9.746, "c": 10.885, "alpha": 99.61, "beta": 109, "gamma": 102.38}, "sites": [["C", "2i", 0.0142, 0.0745, 0.2905], ["C", "2i", 0.0859, 0.0953, 0.1912], ["C", "2i", 0.1126, 0.1374, 0.4232], ["C", "2i", 0.1816, 1.0031, 0.7463], ["C", "2i", 0.1704, 0.6993, 0.9359], ["C", "2i", 0.243, 0.77, 0.0715], ["C", "2i", 0.2821, 0.7132, 0.8633], ["C", "2i", 0.2969, 0.2269, 0.4866], ["C", "2i", 0.3383, 0.4631, 0.0987], ["C", "2i", 0.3538, 0.5765, 0.3917], ["C", "2i", 0.3476, 0.3365, 0.6054], ["C", "2i", 0.3935, 0.6921, 0.5012], ["C", "2i", 0.423, 0.8496, 0.1379], ["C", "2i", 0.434, 0.2124, 0.4389], ["C", "2i", 0.4652, 0.1401, 0.9362], ["C", "2i", 0.4822, 0.5655, 0.3334], ["C", "2i", 0.4618, 0.7937, 0.9256], ["H", "2i", 0.0342, 0.1222, 0.4857], ["H", "2i", 0.0324, 0.6316, 0.8896], ["H", "2i", 0.2071, 0.3944, 0.2792], ["H", "2i", 0.216, 0.0662, 0.9449], ["H", "2i", 0.2213, 0.4985, 0.1012], ["H", "2i", 0.2273, 0.659, 0.757], ["H", "2i", 0.294, 0.3562, 0.0301], ["H", "2i", 0.2894, 0.7042, 0.5397], ["H", "2i", 0.4242, 0.5418, 0.0691], ["H", "2i", 0.4049, 0.1229, 0.3538], ["H", "2i", 0.4521, 0.1967, 0.1316], ["H", "2i", 0.4767, 0.8985, 0.2444], ["O", "2i", 0.0705, 0.365, 0.592], ["O", "2i", 0.1954, 0.4724, 0.3414], ["O", "2i", 0.2562, 0.3579, 0.784], ["O", "2i", 0.2432, 1.0044, 0.6577], ["O", "2i", 0.4402, 0.448, 0.2299], ["N", "2i", 0.1436, 0.1173, 0.11], ["N", "2i", 0.2145, 0.3547, 0.6647], ["N", "2i", 0.2803, 0.0664, 0.8789], ["Cl", "2i", 0.1063, 0.7485, 0.1644]], "relaxed_in": "r²SCAN+rVV10", "starting_structure": "a measured one from the Crystallography Open Database"}, "values": {"mean_charges_e": {"C": 0.29, "H": 0.16, "O": -0.89, "N": -0.75, "Cl": -0.25}, "charges_of_unlike_sites_e": {"C1": 0.09, "C2": 0.9, "C3": 0.03, "C4": 1.56, "C5": 0.01, "C6": 0.03, "C7": -0.02, "C8": 0.07, "C9": 0.41, "C10": 0.59, "C11": 0.25, "C12": 0.02, "C13": 0.03, "C14": 0.0, "C15": 0.39, "C16": 0.64, "C17": -0.01, "H1": 0.14, "H2": 0.06, "H3": 0.6, "H4": 0.49, "H5": 0.03, "H6": 0.07, "H7": 0.08, "H8": 0.11, "H9": 0.07, "H10": 0.08, "H11": 0.09, "H12": 0.13, "O1": -0.46, "O2": -1.15, "O3": -0.47, "O4": -1.22, "O5": -1.16, "N1": -1.29, "N2": 0.39, "N3": -1.33}, "mean_basin_volumes_Å3": {"C": 9.5, "H": 5.5, "O": 16.1, "N": 13.1, "Cl": 29.9}}, "ground_state": {"method": "r²SCAN+rVV10", "program": "our DFT code", "energy_above_hull_meV_per_atom": 397, "magnetic_order": "none"}, "notes_on_the_results": {"notes": ["The basins leave out 3% of the cell, where the density is under 0.001 electrons per bohr³.", "The remaining notes are on the crystal's structure and ground state.", "The crystal's relaxation moved far from the starting structure."]}, "run_times": {"this_property": ["Our DFT code, r²SCAN+rVV10 single point with Bader charges (76 atoms, 60 k-points): 51 s on 16 vCPUs (AMD EPYC)."]}}